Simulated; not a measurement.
{"formula": "Ca2Pt4Ga3", "space_group": "Cmce", "property": "relaxed structure and formation energy", "method": {"name": "r²SCAN", "program": "our DFT code", "known_error": "On alloys and other crystals with few anions or none in our tests, it missed measured formation enthalpies by 0.05 eV per atom and volumes by 1.5% on average. Its competing phases and elements may have used any of our builds. Put on one zero, their energies agreed within 0.13 meV per atom in nine of ten, but about one magnetic run in fifty ended in another state."}, "notes": ["A learned potential took the relaxation's first steps, and DFT finished it. No distortion of lower symmetry was looked for, except any that an order of spins or orbitals brings, so the crystal may be unstable against one.", "The values with spin–orbit coupling rest on a further run, with no atom moved. All the others leave it out. In our tests on six compounds, our DFT code and VASP differed by 0.01 eV per atom on average in the coupling's effect on the formation energy.", "The hull is built from a list of measured and predicted phases of these elements, in the same method. Most of those were relaxed by a learned potential and then loosely by DFT, which in a few left the potential's cell as it was.", "In our tests the cohesive energies of 22 transition metals missed by 0.4 eV per atom on average, and a compound carries its elements' errors in proportion.", "The states at the Fermi level are averaged over about 0.1 eV.", "A label such as Pt1 counts that element's sites, in the structure's order.", "The formation energy is relative to fcc Ca, fcc Pt and α-Ga.", "Our list of phases has no other structure of this formula, so none was compared."], "values": {"formation_energy_eV_per_atom": -0.973, "energy_above_hull_meV_per_atom": 6, "cohesive_energy_eV_per_atom": 4.91, "band_gap_eV": 0.0, "states_at_fermi_level_per_eV_per_atom": 0.33, "unenhanced_sommerfeld_coefficient_mJ_per_K2_per_mol_of_atoms": 0.78, "density_g_per_cm3": 11.06, "volume_Å3_per_atom": 17.84, "magnetic_order": "none", "formation_energy_with_spin_orbit_eV_per_atom": -0.94, "band_gap_with_spin_orbit_eV": 0.0, "states_at_fermi_level_with_spin_orbit_per_eV_per_atom": 0.36, "dimensions_of_bonding": 3, "is_polar": false, "nearest_neighbours_Å": {"Pt–Ga": 2.54, "Ca–Pt": 2.97}, "neighbours": {"Ca": "8 Pt at 2.97 to 3.38 Å, 7 Ga at 3.08 to 3.51 Å and 3 Ca (1 at 3.45 and 2 at 3.69 Å)", "Pt1": "3 Ga (2 at 2.54 and 1 at 2.56 Å), 4 Pt (2 at 2.83 and 2 at 3.04 Å) and 4 Ca (2 at 2.97 and 2 at 3.17 Å)", "Pt2": "5 Ga (2 at 2.56, 2 at 2.60 and 1 at 2.76 Å), 2 Pt at 3.04 Å and 4 Ca (1 at 3.10, 2 at 3.11 and 1 at 3.38 Å)", "Ga1": "6 Pt (4 at 2.54 and 2 at 2.76 Å) and 6 Ca (4 at 3.32 and 2 at 3.43 Å) [icosahedron]", "Ga2": "5 Pt (3 at 2.56 and 2 at 2.60 Å), 2 Ga at 2.83 Å and 4 Ca (2 at 3.08 and 2 at 3.51 Å)"}, "lowest_mixture_of_other_formulas": [{"formula": "CaPt2Ga2", "space_group": "P4/nmm", "share_of_atoms": 0.556, "formation_energy_eV_per_atom": -0.955, "structure_is_from": "OQMD"}, {"formula": "CaPt2Ga", "space_group": "R-3m", "share_of_atoms": 0.444, "formation_energy_eV_per_atom": -1.009, "structure_is_by_analogy": true}], "energy_above_that_mixture_meV_per_atom": 6}, "structure": {"cell": {"a": 5.669, "b": 15.222, "c": 7.442}, "sites": [["Ca", "8f", 0, 0.1042, 0.4088], ["Pt", "8e", 0.25, 0.4346, 0.25], ["Pt", "8f", 0, 0.1809, 0.0226], ["Ga", "4a", 0, 0, 0], ["Ga", "8e", 0.25, 0.2666, 0.25]], "relaxed_in": "r²SCAN", "before_relaxation": {"source": "a calculated one from the Alexandria database", "space_group": "Cmce", "cell": {"a": 5.727, "b": 15.299, "c": 7.53}, "sites": [["Ca", "8f", 0, 0.1047, 0.4097], ["Pt", "8e", 0.25, 0.4355, 0.25], ["Pt", "8f", 0, 0.1807, 0.0237], ["Ga", "4a", 0, 0, 0], ["Ga", "8e", 0.25, 0.267, 0.25]]}}, "notes_on_the_results": {"notes": ["The relaxed crystal is itself among the listed phases, one from Alexandria.", "No lower state came from starting with parallel spins."]}, "run_times": {"relaxation_and_ground_state": ["The learned potential PET-MAD, first guess at the structure, which DFT may not use (18 atoms): 13 s on 4 vCPUs (AMD EPYC).", "Our DFT code, r²SCAN single point, 2 runs (18 atoms): 18 s (96 k-points, light settings) and 23 s (36 k-points, spin-polarised) on 4 vCPUs.", "Our DFT code, r²SCAN single point, 3 runs (18 atoms): from 9 s (96 k-points, spin-polarised, light settings) to 17 s (320 k-points) on 16 vCPUs (AMD EPYC), summing to 38 s.", "Our DFT code, r²SCAN relaxation (18 atoms, 120 k-points, 5 steps): 17 s on 16 vCPUs (AMD EPYC).", "Our DFT code, r²SCAN single point with band energies (18 atoms, 160 k-points, bands at 152 k-points): 30 s on 16 vCPUs (AMD EPYC).", "Our DFT code, r²SCAN single point with density of states (18 atoms, 72 k-points, 576-point k-mesh for the density of states): 20 s on 16 vCPUs (AMD EPYC).", "Our DFT code, r²SCAN+SOC single point with density of states (18 atoms, 72 k-points, 576-point k-mesh for the density of states): 82 s on 16 vCPUs (AMD EPYC).", "Together these used 53 vCPU-minutes."]}}